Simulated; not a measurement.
{"formula": "C10H6N4O5Zn", "space_group": "P-1", "property": "orbital make-up of the electronic states", "method": {"name": "r²SCAN+rVV10, with Löwdin's projections of the states", "program": "our DFT code", "known_error": "In our tests on 61 crystals, our DFT code and VASP agreed within 0.05 eV on a centre and 1 point on a share nine times in ten, but another choice of orbitals often changes a share by 10 to 60% of itself, and typically moves a centre by 0.1 eV, or by 0.3 for an early metal's d and 0.7 for a metal's p."}, "notes": ["Our DFT code projects the states on free atoms' orbitals, made orthogonal by Löwdin's method, and our own script averages over energy, so counts and shares are approximate.", "A shell's centre is the mean energy of the middle 80% of its filled states, over all its element's atoms, and its marks are the means around their 10% and 90% points. Its count includes its share of the bonds, so a formally empty shell has one too.", "In our tests against measurement (in arXiv:1505.05245 and arXiv:2007.11150), r²SCAN put the d states of Zn and Cd 1.6 to 3.2 eV too high.", "Energies are from the valence-band top, and states are counted down to −12 eV, or −17 for Zn 3d. A shell may have gaps between its marks, so its centre is a mean and needn't be a level. Weight in a distant band can pull a mark far out, and the centre too.", "The shares of the highest filled and the lowest empty state are means over any states that are degenerate with them. Those within 0.3 eV can differ, since a flatter band nearby can outweigh that state.", "The rest of the states lies in shells that aren't named, such as most elements' outer s, or in no orbital, as between the atoms. Most metals' empty p shells aren't projected on, so their neighbours' counts and shares take in part of that weight.", "The remaining notes are on the crystal's structure and ground state.", "The gap in r²SCAN+rVV10 is typically 20 to 30% too narrow, by our tests."], "caution": "Some of these results are doubtful; see the notes after them.", "values": {"filled_shells": {"Zn 3d": {"electrons_per_atom": 9.9, "centre_eV": -5.42, "lower_mark_eV": -7.1, "upper_mark_eV": -3.5}, "C 2p": {"electrons_per_atom": 2.3, "centre_eV": -5.84, "lower_mark_eV": -9.8, "upper_mark_eV": -2.0}, "O 2p": {"electrons_per_atom": 4.8, "centre_eV": -4.29, "lower_mark_eV": -8.4, "upper_mark_eV": -1.4}, "N 2p": {"electrons_per_atom": 3.3, "centre_eV": -5.48, "lower_mark_eV": -10.2, "upper_mark_eV": -0.8}, "H 1s": {"electrons_per_atom": 0.5, "centre_eV": -7.65, "lower_mark_eV": -10.3, "upper_mark_eV": -4.3}}, "shares_within_0.3_eV_of_the_valence_band_top_percent": {"N 2p": 43, "O 2p": 39, "C 2p": 16, "the rest": 2}, "shares_within_0.3_eV_of_the_conduction_band_bottom_percent": {"C 2p": 69, "N 2p": 18, "O 2p": 8, "the rest": 4}, "shares_of_the_highest_filled_state_percent": {"N 2p": 49, "O 2p": 32, "C 2p": 17, "the rest": 2}, "shares_of_the_lowest_empty_state_percent": {"C 2p": 70, "N 2p": 17, "O 2p": 9, "the rest": 4}}, "structure": {"cell": {"a": 7.126, "b": 7.85, "c": 9.744, "alpha": 111.59, "beta": 107.33, "gamma": 92.09}, "sites": [["Zn", "2i", 0.0492, 0.3473, 0.1054], ["C", "2i", 0.0339, 0.1191, 0.4295], ["C", "2i", 0.0771, 0.2435, 0.3587], ["C", "2i", 0.0887, 0.0523, 0.6612], ["C", "2i", 0.1228, 0.1719, 0.5926], ["C", "2i", 0.2234, 0.7403, 0.212], ["C", "2i", 0.2484, 0.3536, 0.6853], ["C", "2i", 0.3702, 0.8685, 0.3592], ["C", "2i", 0.3966, 0.8411, 0.4964], ["C", "2i", 0.4519, 0.0443, 0.2147], ["C", "2i", 0.4749, 0.027, 0.3626], ["O", "2i", -0.0031, 0.8101, 0.7926], ["O", "2i", 0.1076, 0.6124, 0.2111], ["O", "2i", 0.2724, 0.2931, 0.0242], ["O", "2i", 0.3363, 0.4205, 0.8305], ["O", "2i", 0.4504, 0.8286, 0.7974], ["N", "2i", 0.1915, 0.4055, 0.4443], ["N", "2i", 0.2001, 0.767, 0.082], ["N", "2i", 0.2681, 0.4532, 0.602], ["N", "2i", 0.3208, 0.9103, 0.0867], ["H", "2i", 0.1545, 0.0917, 0.7861], ["H", "2i", 0.303, 0.3509, 0.9549], ["H", "2i", 0.2989, 0.9128, -0.0209], ["H", "2i", 0.3135, 0.7186, 0.4902], ["H", "2i", 0.3454, 0.5856, 0.6637], ["H", "2i", 0.3962, 0.2723, 0.0892]], "relaxed_in": "r²SCAN+rVV10", "starting_structure": "a measured one from the Crystallography Open Database"}, "ground_state": {"method": "r²SCAN+rVV10", "program": "our DFT code", "energy_above_hull_meV_per_atom": 207, "magnetic_order": "none"}, "notes_on_the_results": {"notes": ["What a shell has below the lowest energy that is counted, as in the 2s bands of N, O and F, is left out, so its count can be short. That limit may run through a band here, so the marks and centres of N 2p and H 1s may depend on it."]}, "run_times": {"this_property": ["Our DFT code, r²SCAN+rVV10 single point with density of states (52 atoms, 48 k-points, 504-point k-mesh for the density of states): 3.0 min on 16 vCPUs (AMD EPYC)."]}}